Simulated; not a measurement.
{"property": "binding of a point defect to a dislocation", "host": "GaAs", "host_structure": "zinc-blende", "dislocation": "Lomer edge dislocation", "burgers_vector": "1/2⟨110⟩, 4.01 Å long", "line": "⟨110⟩", "glide_plane": "{001}", "core": "As core", "form": "5/7 ring (rings as seen along the line)", "defect": "Sn in place of Ga", "series": ["Substitutes for Ga, and its vacancy, at the Lomer edge dislocation (As core) in GaAs, by defect", "Sn in place of Ga at the dislocations of GaAs, by dislocation"], "definition": "The defect's energy in the perfect crystal less that at its best place found at the core, each over the same cell without it, so that a positive value means attraction. The defect is defined by the atoms added and removed, and may take any shape. The main value has the Fermi level 47% of the way up each method's own gap, which is about as near to the middle as the clean cores stay neutral in HSE06, and on each side the charge that HSE06 makes stable there, among those found. The cores' own bands keep their filling.", "cell": "A periodic cell of 560 atoms, 16.0 Å long along the line, has two straight dislocations of opposite sign. Each lies 20 Å from the nearest other, and the cell was strained to cancel its mean stress, except along the line. The two cores are chemically unlike, and can carry opposite charges, which shifts each one's electrostatic potential. One dislocation takes the defect.", "method": "Plane-wave PAW DFT in our DFT code, at 0 K, with no vibrations or spin–orbit coupling. Every run has a cutoff of 330 eV (the middle of its fade, and below the program's default for many elements), with our DFT code's larger frozen core for As, and Gaussian smearing of 0.01 eV. r²SCAN relaxed the structures, at its own lattice. The values in HSE06 and a dielectric-dependent r²SCAN hybrid (8.6% exact exchange, which is 1/ε∞ in r²SCAN) are single points on those. Each supercell's energy follows our DFT code's search for lower electronic states, magnetic ones included. The reference is a perfect supercell of 576 atoms with the same length along the line. Forces are under 0.02 eV/Å, at the k-point (¼, ¼, ¼). Charged cells have Kumagai and Oba's correction, with r²SCAN's static permittivity (a mean of 13.7), and the two cells are aligned by the potential at the atoms farthest from the cores. A charge counts only where our own test finds its carriers bound to the defect, and not spread through the cell or along a core. A carrier that only a hybrid's own relaxation would trap is missed.", "search": "At the core the learned potential PET-MAD made 56 relaxations, from unlike sites and from random leaps. At each charge of the main search another learned potential relaxed 35 starts. DFT relaxed 18 structures: the lowest of those and some sites picked for their strain or bonding, and at other charges its own lowest and some with a bond opened. The perfect crystal was searched likewise, with 6 in DFT.", "known_errors": "This kind of calculation missed its small check against measurements. In Si, r²SCAN binds neutral O 44% and neutral B 90% more strongly than measured, and neutral Au 53% more weakly, though measurements average over sites. A weaker check of sites, mostly against images of nitride alloys, passed with 9 of 10: in eight cases in GaN, AlN and diamond (four from one experiment) r²SCAN puts the solute on the observed side of the core, as its size alone would, and in GaN it picks the dislocation that gathers more Al, but not the one that gathers more Mg. Binding energies in other hosts, and the charge levels, are unchecked. In 15 repeats, a cell with 1.8 times the atoms changed r²SCAN's binding by 0.025 eV (3%) on average, and by up to 0.08 eV (20%) for a charged dopant in GaAs. In 5, a longer line changed it by 0.016 eV (1%) on average. In 29 random cases, two searches from different seeds, one twice as wide and neither with exchanges of atoms, gave main values within 0.05 eV in 25. For a vacancy and an interstitial in SiC they differed by 0.6 and 0.7 eV (19 and 66%). In 6 cases the energy at some charge differed by over 0.1 eV, so the other charges and the levels are less sure. On 67 bindings in 14 semiconductors, r²SCAN in VASP differed by 0.024 eV (2%) on average, and at most by 0.18 eV (43%), for Cu in InP. That leaves out five in which VASP ended in another spin state, and those in which it gave no value. In 58 tests of r²SCAN, PBEsol and RPBE on small cells, these settings gave forces within 0.5% of those at 600 eV with the default cores.", "doubts": ["A charged defect's binding here includes the electrostatic potential of a charged line, which depends on the distance to the other core, and in a real crystal on its screening.", "Some of these results are doubtful; see the notes after them."], "charge": {"at_the_core": 1, "in_the_perfect_crystal": 1}, "binding_energy_eV": {"r²SCAN": 0.04, "HSE06": 0.03, "dielectric-dependent r²SCAN hybrid": 0.03}, "by_charge": {"+1": {"r²SCAN at the core": "4 As at 2.56–2.67 Å, 0.0 μB", "r²SCAN in the perfect crystal": "4 As at 2.60 Å, 0.0 μB"}, "0": {"r²SCAN at the core": "4 As at 2.71–2.88 Å, 1.0 μB, but not stable while the clean core is neutral, so the core itself may hold these carriers", "r²SCAN in the perfect crystal": "leaves electrons in a band"}, "−1": {"r²SCAN at the core": "4 As at 2.76–2.92 Å, 0.0 μB, but not stable while the clean core is neutral, so the core itself may hold these carriers", "r²SCAN in the perfect crystal": "3 As + 3 Ga at 2.63–3.19 Å, 0.0 μB, and metastable, as freeing carriers to a band gains 1.26 eV"}, "−3": {"r²SCAN at the core": "leaves electrons in a band", "r²SCAN in the perfect crystal": "not calculated"}}, "charge_levels": {"about": "Transitions between the charges that count, in eV above the perfect crystal's valence edge, so with no shallow, hydrogen-like ones. HSE06 has only the charges that r²SCAN makes stable in or near its gap, at the core or in the crystal. The core's are given only within the window in which the clean core stays neutral, as judged by the clean array's bands and by opening a bond to trap two carriers.", "r²SCAN": {"crystal's_gap": 0.96, "in_the_perfect_crystal": "none found", "window": [0.24, 0.37], "at_the_core": "none found", "binding_eV_with_the_Fermi_level_at_the_window's_ends": [0.04, 0.07]}, "HSE06": {"crystal's_gap": 1.36, "in_the_perfect_crystal": "none found", "window": [0.28, 0.69], "at_the_core": "none found", "binding_eV_with_the_Fermi_level_at_the_window's_ends": [0.03, 0.04]}}, "by_place": {"about": "r²SCAN's binding at each unlike place that it relaxed, with the charge +1 there and in the perfect crystal. ", "columns": ["x from the core's middle (Å)", "y", "the clean site's volume (% over the crystal's)", "nearest atoms", "binding (eV)"], "rows": [[9.4, 2.2, 1.2, "4 As at 2.56–2.67 Å"], [6.8, -0.6, 2.3, "4 As at 2.58–2.71 Å", -0.02], [9.8, 8.0, 0.0, "4 As at 2.57–2.62 Å", -0.02, "between the dislocations"], [0.0, -3.2, 18.9, "4 As at 2.66–2.79 Å"], [-4.3, -3.4, 5.5, "4 As at 2.63–2.71 Å", -0.06], [2.8, -0.5, 7.7, "4 As at 2.60–2.73 Å", -0.22], [0.0, 5.7, -8.6, "4 As at 2.53–2.54 Å", -0.43]]}, "structures_in_r²SCAN": {"about": "Of the main states. Atoms are given in Å from the guest, with z along the line, and at the core y normal to {001}. The crystal's nearest neighbours are 2.45 Å apart. A Löwdin charge depends on its basis, and suits only a comparison of the two places.", "clean_core": {"period_ang": 4.01, "in_8.02_ang_of_line": {"rings_of_3_4_5_or_7_atoms": {"5": 4, "7": 4}, "atoms_without_their_four_usual_neighbours": {"As bonded to 1 As and 3 Ga": 4}}, "shortest_and_longest_bonds_ang": {"Ga–As": [2.36, 2.66], "As–As": [2.49, 2.49]}, "least_and_greatest_bond_angle_deg": [93, 127]}, "at_the_core": {"ang_from_the_core's_middle": 9.6, "side": "the extra half-plane's (compressed)", "clean_site's_Voronoi_volume_percent_over_the_crystal's": 1.2, "clean_site's_neighbours": {"As": 4}, "electron's_potential_energy_at_the_clean_site_over_the_far_atoms'_eV": -0.05, "nearest_atoms": "4 As at 2.56–2.67 Å", "ang_off_its_site": 0.04, "host_atoms_that_moved_over_0.3_bonds": 0, "Lowdin_charge_e": 0.49, "moment_added_to_the_cell_muB": 0.0, "charge_correction_eV": 0.05, "atoms": ["Sn 0.00 0.00 0.00", "As -2.02 1.56 0.00", "As -0.45 -1.48 -2.12", "As -0.45 -1.48 2.12", "As 2.19 1.53 0.00", "Ga 1.50 -2.92 -2.01", "Ga 1.50 -2.92 2.02", "Ga -1.71 2.94 -2.04", "Ga -1.71 2.94 2.04", "Ga 4.04 -0.07 0.00", "Ga -4.04 0.03 0.00", "Ga -0.03 0.03 -4.06", "Ga -0.03 0.03 4.06", "Ga 2.29 2.91 2.06", "Ga 2.29 2.91 -2.06", "As 3.61 -1.45 -2.01", "As 3.60 -1.45 2.01", "Ga -2.64 -2.89 -2.01", "Ga -2.64 -2.89 2.02"]}, "in_the_perfect_crystal": {"nearest_atoms": "4 As at 2.60 Å", "ang_off_its_site": 0.0, "host_atoms_that_moved_over_0.3_bonds": 0, "Lowdin_charge_e": 0.5, "moment_added_to_the_cell_muB": 0.0, "charge_correction_eV": 0.05, "atoms": ["Sn 0.00 0.00 0.00", "As 1.23 -0.87 -2.12", "As 1.23 -0.87 2.12", "As -2.45 -0.87 0.00", "As 0.00 2.60 0.00", "Ga -0.02 0.02 -4.06", "Ga -0.02 0.02 4.06", "Ga -1.18 3.31 -2.05", "Ga -3.51 0.01 -2.05", "Ga -3.51 0.01 2.05", "Ga -1.18 3.31 2.05", "Ga 3.53 0.01 -2.01", "Ga 1.16 -3.34 2.01", "Ga 3.53 0.01 2.01", "Ga 1.16 -3.34 -2.01", "Ga -2.33 -3.34 0.00", "Ga 2.37 3.31 0.00"]}}, "notes_on_the_results": {"doubts": ["In r²SCAN the clean cell would itself take up charge at that Fermi level, so the neutral line isn't the true reference there.", "So whatever happens over about 5 Å from a core may owe more to the cell than to a lone dislocation."]}, "run_times": ["r²SCAN relaxation of the host alone in the dipole's cell, with a search for lower electronic states, in our DFT code (560 atoms): 49 s on one H200.", "a search of a defect's sites and shapes, with the learned potential PET-MAD, 2 runs (560 to 576 atoms): 151 to 229 s each on 16 vCPUs (AMD EPYC).", "r²SCAN relaxation of the defect in the dipole's cell, with a search for lower electronic states, in our DFT code, 18 runs (560 atoms): 45 to 109 s each on one H100.", "relaxations with a learned potential, and not DFT, 7 runs (560 to 576 atoms): 4 to 7 s each on one shared H100.", "HSE06 single point of the defect in the dipole's cell, with a search for lower electronic states, in our DFT code, 3 runs (560 atoms): 91 to 100 s each on one H100.", "HSE06 single point of the host alone in the dipole's cell, with a search for lower electronic states, in our DFT code (560 atoms): 83 s on one H200.", "r²SCAN relaxation of carriers that the clean core traps, in the dipole's cell, with a search for lower electronic states, in our DFT code (560 atoms): 52 s on one H100.", "r²SCAN relaxation of carriers that the clean core traps, in the dipole's cell, with a search for lower electronic states, in our DFT code (560 atoms): 59 s on one H200.", "dielectric-dependent r²SCAN hybrid single point of the defect in the dipole's cell, with a search for lower electronic states, in our DFT code (560 atoms): 117 s on one H100.", "dielectric-dependent r²SCAN hybrid single point of the host alone in the dipole's cell, with a search for lower electronic states, in our DFT code (560 atoms): 116 s on one H200.", "r²SCAN relaxation of the host alone in the perfect supercell, with a search for lower electronic states, in our DFT code (576 atoms): 41 s on one H100.", "r²SCAN relaxation of the defect in the perfect supercell, with a search for lower electronic states, in our DFT code, 6 runs (576 atoms): 46 to 147 s each on one H100.", "HSE06 single point of the defect in the perfect supercell, with a search for lower electronic states, in our DFT code (576 atoms): 109 s on one H100.", "HSE06 single point of the host alone in the perfect supercell, with a search for lower electronic states, in our DFT code (576 atoms): 87 s on one H200.", "dielectric-dependent r²SCAN hybrid single point of the defect in the perfect supercell, with a search for lower electronic states, in our DFT code (576 atoms): 125 s on one H100.", "dielectric-dependent r²SCAN hybrid single point of the host alone in the perfect supercell, with a search for lower electronic states, in our DFT code (576 atoms): 114 s on one H200."]}